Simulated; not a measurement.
{"formula": "K2TeO4", "space_group": "Fddd", "property": "electric field gradients and quadrupole couplings", "method": {"name": "r²SCAN", "program": "dft", "known_error": "In our tests on 74 crystals, 83 quadrupole couplings of various elements lay typically 10% from the measured ones, and within 25% four times in five, though small ones can be far off."}, "notes": ["The gradients are for atoms at rest. Vzz is the tensor's principal value of largest size. A coupling is the size of eQVzz/h, for the isotope's tabulated quadrupole moment Q (Stone, IAEA, INDC(NDS)-0833, 2021).", "Spin–orbit coupling is left out, which can move the gradients at and beside Te. In our tests it moved some heavy elements' by next to nothing, and Bi's in Bi₂Se₃ by over half.", "The remaining notes are on the crystal's structure and ground state.", "The gap in r²SCAN is typically 20 to 30% too narrow, by our tests."], "caution": "Some of these results are doubtful; see the notes after them.", "structure": {"origin_choice": 2, "cell": {"a": 6.933, "b": 11.313, "c": 14.29}, "sites": [["K", "16f", 0.125, 0.4452, 0.125], ["Te", "8a", 0.125, 0.125, 0.125], ["O", "32h", 0.0259, 0.2775, 0.4454]], "relaxed_in": "r²SCAN", "starting_structure": "a calculated one from the Alexandria database"}, "values": {"sites": {"K": {"Vzz_1e21_V_per_m2": -2.6, "asymmetry": 0.66, "Vzz_axis": "at 24° to its shortest bond (to O)", "isotope": "39K", "quadrupole_coupling_size_MHz": 3.79, "highest_NQR_line_MHz": 2.03}, "Te": {"Vzz_1e21_V_per_m2": -2.61, "asymmetry": 0.98}, "O": {"Vzz_1e21_V_per_m2": 14.5, "asymmetry": 0.08, "isotope": "17O", "quadrupole_coupling_size_MHz": 8.99, "highest_NQR_line_MHz": 2.69}}}, "ground_state": {"method": "r²SCAN", "program": "dft", "energy_above_hull_meV_per_atom": 35, "magnetic_order": "none"}, "notes_on_the_results": {"notes": ["Where the asymmetry is near 1, Vzz's sign and axis say little.", "The remaining notes are on the crystal's structure and ground state.", "The crystal lies 35 meV per atom above another structure of this formula, one from our own calculations in space group C2/c."]}, "run_times": {"this_property": ["r²SCAN single point with electric field gradients (14 atoms, 189 k-points): 18 s on 4 vCPUs (Intel Xeon)."]}}